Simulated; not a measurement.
{"formula": "SrGeO3", "space_group": "Pm-3m", "property": "relaxed structure and ground state", "method": {"name": "rVV10", "program": "VASP 6.6.1", "in_general": "The crystal is relaxed with density functional theory in VASP, a plane-wave PAW code, using rVV10, a nonlocal van der Waals functional, with spin. DFT starts from a learned potential's guess (PET-MAD or PET-OMat) where that lies near the starting structure, and from the starting structure too where the guess goes far. A few collinear magnetic orders are tried wherever a moment survives, and the relaxation keeps the starting symmetry unless such an order lowers it. All this is at 0 K, for perfectly ordered crystals, without zero-point energy, spin–orbit coupling or a Hubbard U. VASP gives the energies, forces and stresses, and our own optimiser moves the atoms and the cell, with the stress corrected for the finite cutoff."}, "structure": {"cell": {"a": 3.876}, "sites": [["Sr", "1a", 0, 0, 0], ["Ge", "1b", 0.5, 0.5, 0.5], ["O", "3c", 0, 0.5, 0.5]], "relaxed_in": "rVV10", "starting_structure": "a measured one from the Crystallography Open Database", "before_relaxation": {"space_group": "Pm-3m", "cell": {"a": 3.797}, "sites": [["Sr", "1a", 0, 0, 0], ["Ge", "1b", 0.5, 0.5, 0.5], ["O", "3c", 0, 0.5, 0.5]]}}, "values": {"volume_Å3_per_atom": 11.65, "density_g_per_cm3": 5.94, "formation_energy_eV_per_atom": -2.341, "band_gap_eV": 0.0, "magnetic_order": "none"}, "measured": ["Measured at 298 K: a = 3.797 Å (Nakatsuka et al., Journal of Mineralogical and Petrological Sciences 113, 280, 2018; COD 1551299). That crystal was made under high pressure. The relaxed volume is 6.4% larger."], "notes_on_the_results": {"notes": ["Relaxed SrGeO₃: space group Pm-3m, 5 atoms in the primitive cell, 11.65 Å³ per atom, 5.94 g/cm³", "Neighbours: Sr has 12 O at 2.74 Å [SrO₁₂ cuboctahedron]. Ge has 6 O at 1.94 Å [GeO₆ octahedron]. O has 2 Ge at 1.94 Å (180° apart) and 4 Sr at 2.74 Å. The shortest Sr–Ge distance is 3.36 Å, Sr–Sr 3.88 Å and Ge–Ge 3.88 Å.", "Formation energy: −2.341 eV per atom, from fcc Sr (space group Fm-3m), Ge (space group Fd-3m) and O₂ molecules.", "Magnetism: no moments survive from a start with parallel spins.", "Band gap (rVV10): none, as the valence and conduction bands overlap, by at least 0.50 eV. The density of states at the Fermi level, averaged over about 0.1 eV, is 0.04 per eV per atom."]}, "run_times": {"this_calculation": ["The learned potential PET-MAD, first guess at the structure, which DFT may not use (5 atoms): 11 s on 4 vCPUs (Intel Xeon).", "VASP, rVV10 single point, 2 runs (5 atoms): 17 s (5×5×5 k-mesh, spin-polarised, light settings) and 33 s (864 k-points) on 16 vCPUs.", "The learned potential PET-OMat, finite-difference Hessian to precondition DFT's relaxation (5 atoms): 9 s on 4 vCPUs (AMD EPYC).", "VASP, rVV10 relaxation (5 atoms, 500 k-points, 3 steps): 60 s on 16 vCPUs (AMD EPYC).", "VASP, rVV10 single point with band energies (5 atoms, 686 k-points, bands at 301 k-points): 61 s on 16 vCPUs (AMD EPYC).", "Together these used 47 vCPU-minutes."]}}